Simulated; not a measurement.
{"formula": "Zn2PN3", "space_group": "Cmc2_1", "property": "core-level shift in X-ray photoemission", "of": {"line": "P 2p", "reference": "CoP, in space group 62"}, "method": {"name": "r²SCAN without spin–orbit coupling, with a core electron taken out of one atom in a supercell of 72 atoms, and the valence electrons relaxed (ΔSCF). Our own script subtracts the reference crystal's result", "program": "VASP 6.6.1, with our DFT code and pydefect 0.10.1 for a charged supercell's images", "known_error": "In our tests on 31 lines of mostly covalent crystals with a gap and no oxygen or halogen, it missed the measured shifts by 0.3 eV on average, usually too high, and by about 0.9 in diamond, AlN and ZnS, while in ionic oxides most shifts were about 1 eV too high."}, "notes": ["The hole leaves the supercell charged. The screening part includes a correction of +0.45 eV for its periodic images, with the electrons' permittivity of 5.0 to 5.1 that our DFT code gives in r²SCAN.", "Counted from the valence band's top, as the known error's measurements of such crystals are too, a shift tells as much of that top as of the atom's charge. Counted from the Fermi level, as most spectra are, the line would lie higher by up to that top's real distance from the conduction band. The top is r²SCAN's, whose error differs between kinds of state, so a small shift between two crystals with unlike tops may be the functional's.", "A positive shift is a higher binding energy than the reference's. The initial-state part is from the level's depth in the ground state, and the screening part is positive where the hole is screened less well than in the reference. Satellites, vibrations and surfaces are left out.", "The level's depth is from the crystal's own cell, and the screening part from two runs of the supercell with the same settings, with the hole and without. There the hole's atom is a species of its own, and the others may have softer PAW files.", "The reference was calculated at its measured structure.", "The remaining notes are on the crystal's structure and ground state.", "The gap in r²SCAN is typically 20 to 30% too narrow, by our tests."], "values": {"binding_energy_from_the_valence_band_top_eV": 131.38, "binding_energy_shift_eV": 1.88, "initial_state_part_eV": 0.16, "screening_part_eV": 1.71, "counted_from": "the valence band's top", "reference_counted_from": "the Fermi level"}, "structure": {"cell": {"a": 9.329, "b": 5.448, "c": 4.931}, "sites": [["Zn", "8b", 0.165, 0.1593, 0], ["P", "4a", 0, 0.3401, 0.4871], ["N", "4a", 0, 0.3811, 0.8335], ["N", "8b", 0.1445, 0.1958, 0.4043]], "relaxed_in": "r²SCAN", "starting_structure": "a calculated one from the Materials Project"}, "ground_state": {"method": "r²SCAN", "program": "our DFT code", "energy_above_hull_meV_per_atom": 0, "magnetic_order": "none"}, "run_times": {"this_property": ["Our DFT code, r²SCAN DFPT permittivity and Born charges with their ground state (12 atoms, 72 k-points, further k-points of its own for the field's response): 8 s on 16 vCPUs (AMD EPYC).", "pydefect, image-charge correction: 2 s on 4 vCPUs (AMD EPYC).", "Its runs, timed or not, include those on its reference."]}}